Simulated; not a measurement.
{"formula": "GdNbO4", "space_group": "I4_1/a", "property": "band gap", "method": {"name": "HSE06, without phonons or spin–orbit coupling", "program": "dft"}, "notes": ["HSE06's band edges were sought on its k-mesh, at points where the ground state's bands lie at or near their edges, and where its own levels pointed to a narrower gap. So a place that symmetry doesn't fix is usually taken from those bands, and is only rough.", "HSE06 with spin–orbit coupling isn't set up here for magnets.", "Coordinates of k are in the reciprocal axes of the conventional cell.", "The remaining notes are on the crystal's structure and ground state.", "r²SCAN can choose the wrong magnetic order, or give one to a crystal that really has none."], "structure": {"origin_choice": 2, "cell": {"a": 5.25, "c": 11.139}, "sites": [["Gd", "4a", 0, 0.25, 0.125], ["Nb", "4b", 0, 0.25, 0.625], ["O", "16f", 0.1732, -0.0018, 0.2863]], "relaxed_in": "r²SCAN", "starting_structure": "a calculated one from the Open Quantum Materials Database"}, "values": {"band_gap_eV": 5.54, "gap_type": "indirect", "valence_top_at": "zone-boundary point k = (0, 0, 1)", "conduction_bottom_at": "near k = (0.54, 0.42, 0.02)", "least_direct_gap_eV": 5.67, "least_direct_gap_at": "zone-boundary point k = (0, 0, 1)", "band_gap_with_spin_orbit_eV": null}, "measured": ["Measured on GdNbO4 (monoclinic fergusonite, C2/c): band gap 4.93 eV (powder, UV-vis diffuse reflectance).", "Measured on GdNbO4 (C2/c): optical gap 4.93 eV (from a fit that allows for excitons, at an unstated temperature, by diffuse reflectance, on a powder)."], "ground_state": {"method": "r²SCAN", "program": "dft", "energy_above_hull_meV_per_atom": 0, "band_gap_eV": 4.41, "magnetic_order": "antiferromagnetic"}, "notes_on_the_results": {"on_the_method": {"known_error": "In our tests on 35 oxides of early transition metals to which it gave over 4 eV, HSE06's gap was always wider than the measured one, mostly an edge of absorption, by 1.0 eV on average."}}, "run_times": {"this_property": ["HSE06 single point with band energies (12 atoms, 32 k-points, bands at 3 k-points, spin-polarised): 27 s on 16 vCPUs (AMD EPYC)."]}}